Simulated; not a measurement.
{"stack_from_the_bottom_up": "Nb(110) | W(110)", "subject": "The electrical resistance and the adhesion of a clean, sharp join of two conductors, as at the floor of a via in a chip's wiring.", "series": ["Sharp joins with Nb(110) (what changes is the other conductor, and with it the match of the lattices)", "Sharp joins with W(110) (what changes is the other conductor, and with it the match of the lattices)"], "method": {"structure": "Plane-wave PAW r²SCAN in our DFT code, at 0 K, with a smooth cutoff centred on 450 eV and no spin–orbit coupling. The slab has 40 atoms and 30 Å², with vacuum beyond it and a dipole correction. Its crystals share one plane lattice, at which each bulk was relaxed along the normal. Each lead's outer planes keep that bulk's spacing, and the upper ones move as one block. The rest was relaxed with 26 k-points in the plane and 0.2 eV of Gaussian smearing, without spin.", "search": "The learned potentials PET-MAD-XS and PET-MAD proposed forms, in 360 relaxations and short anneals. Those varied each crystal's translation and twin, and the number of each lead's atoms at its face (by whole formula units), which come from or go to its bulk. 2 of 2 independent searches ended within 0.01 J/m² of PET-MAD's lowest. r²SCAN relaxed 1 form, and the lowest that kept both leads' crystals whole is given. The faces, their terminations and orientation, and the repeat were chosen, and not searched. The interfaces were kept sharp, so mixing and reaction weren't tried.", "resistance": "Landauer transmission at zero bias between two semi-infinite perfect crystals, from plane-wave PAW DFT in our DFT code, in r²SCAN, PBEsol, LAK (the meta-GGA of Lebeda, Aschebrock and Kümmel) and PBEsol+SOC (with spin–orbit coupling), all on one structure. The junction's potential comes from a slab of 76 atoms, with about 15 Å or more of each crystal, k-points that span 38 Å or more, a Gaussian smearing of 0.1 eV and no search for lower electronic states. Each crystal's potential comes from a bulk run of its own. The plane waves fade out smoothly around 330 eV in r²SCAN, 330 eV in PBEsol, 570 eV in LAK and 330 eV in PBEsol+SOC. The conductance per area, G, is averaged over the electrons' energies at 300 K, with the atoms at rest, and is summed over 164 inequivalent k-points in r²SCAN, on a fixed mesh of 18×18. With G₁ and G₂ the perfect crystals' ballistic conductances, the specific resistance is 1/G − (1/G₁ + 1/G₂)/2, a formula that takes the arriving electrons' directions to be randomised. 1 fΩ m² is 10⁻¹⁵ Ω m².", "adhesion": "The work of adhesion parts two materials. A bare lead is left with a perfect, pure face, for which any atoms come from or go to its bulk. Each half keeps the stack's plane lattice, and was shaken and relaxed by r²SCAN, with no search for reconstructions. The energies are single points with 54 k-points and 0.15 eV of smearing, extrapolated to none, each with a search for lower electronic states, which tries other magnetic orders in r²SCAN only. PBEsol and RPBE use r²SCAN's structures, scaled evenly to their own mean volume of the two leads."}, "checks_and_errors": {"resistance": "This method missed its lab check. On sharp joins of 27 pairs of elemental metals, the main method differed from the resistances measured in cold, mostly sputtered multilayers by a factor of 1.8 on average, with 16 too high, and several off by over threefold. A magnet counted by a quarter of the sum of its two spins' resistances. Without the 4 pairs that mix most in those samples the mean factor was 1.6. Where two pairs' measurements differ by over 75%, it ordered them rightly 83% of the time. Through a layer of h-BN it was many orders of magnitude under the one measurement, whose transferred sheet may not have been in clean contact. We found no usable measurement for a conducting liner, a residue or a compound's join. As a second code, SIESTA with TBtrans repeated 88 of our smaller junctions in PBEsol, on the same structures and by the same formula. Of those, 53 had a liner or residue, and 81 were drawn at random. It gave no result on 2 more. It hadn't finished 2 more. Our DFT code's whole resistance differed from SIESTA's by a median 1.9%, and by at most 17%.", "adhesion": "Works of adhesion missed our lab check, on 12 similar pairs, nearly all with Cu. Clean cells at 0 K differed from the measurements, most of which were made hot, by 99% of their size on average (10 too high).", "our_tests_of_these_stacks": "In 12 stacks, longer leads with refined k-points moved the resistance by under 4%, but by 9% through graphene. In eight, denser k-points moved the work by under 1%. Relaxing 4 Å more of each lead moved the work by up to 3%, and the resistance by up to 4% in six joins and by 5, 9 and 21% through three crystalline films. In 12 joins drawn at random, a search of twice the effort from another seed found a form over 0.01 J/m² lower once, by 0.02 J/m². Another orientation can change both values far more.", "limits": "A real join is often rough, mixed or contaminated. A small repeat has no widely spaced misfit dislocations, and fixes the crystals' orientation and strain."}, "layers_in_r²SCAN": {"lower Nb": {"crystal": "bcc", "surface_cells": 4, "principal_strains_in_the_plane_percent": [-2.0, -2.0], "strain_along_the_normal_percent": 3.2}, "upper W": {"crystal": "bcc", "surface_cells": 4, "principal_strains_in_the_plane_percent": [2.1, 2.1], "strain_along_the_normal_percent": -1.7, "least_angle_between_its_closest_rows_and_those_of_the_crystal_below_deg": 0}, "atoms_added_to_the_lower_and_the_upper_lead's_perfect_face": [0, 0]}, "resistance": {"by_method": {"r²SCAN": {"specific_resistance_fOhm_m2": 1.33, "conductance_per_fOhm_m2": 0.4466, "perfect_crystal's_ballistic_conductance_per_fOhm_m2": {"lower Nb": 1.82, "upper W": 0.793}, "percent_of_channels_reflected": {"lower Nb": 75.5, "upper W": 43.7}, "percent_that_must_reflect_for_want_of_a_channel_at_the_same_wavevector_of_this_cell": {"lower Nb": 58.0, "upper W": 4.0}, "change_in_the_resistance_on_every_other_k_point_percent": -3.2}, "PBEsol": {"specific_resistance_fOhm_m2": 1.24, "conductance_per_fOhm_m2": 0.4783, "perfect_crystal's_ballistic_conductance_per_fOhm_m2": {"lower Nb": 1.82, "upper W": 0.861}, "percent_of_channels_reflected": {"lower Nb": 73.7, "upper W": 44.5}, "percent_that_must_reflect_for_want_of_a_channel_at_the_same_wavevector_of_this_cell": {"lower Nb": 54.0, "upper W": 3.0}, "program's_estimate_of_the_k_sum's_error_in_the_conductance_percent": 0.8}, "LAK": {"specific_resistance_fOhm_m2": 1.61, "conductance_per_fOhm_m2": 0.3853, "perfect_crystal's_ballistic_conductance_per_fOhm_m2": {"lower Nb": 1.8, "upper W": 0.712}, "percent_of_channels_reflected": {"lower Nb": 78.5, "upper W": 45.9}, "percent_that_must_reflect_for_want_of_a_channel_at_the_same_wavevector_of_this_cell": {"lower Nb": 62.0, "upper W": 5.0}, "change_in_the_resistance_on_every_other_k_point_percent": -1.1}, "PBEsol+SOC": {"specific_resistance_fOhm_m2": 1.39, "conductance_per_fOhm_m2": 0.4204, "perfect_crystal's_ballistic_conductance_per_fOhm_m2": {"lower Nb": 1.82, "upper W": 0.697}, "percent_of_channels_reflected": {"lower Nb": 76.9, "upper W": 39.7}, "percent_that_must_reflect_for_want_of_a_channel_at_the_same_wavevector_of_this_cell": {"lower Nb": 62.0, "upper W": 2.0}, "change_in_the_resistance_on_every_other_k_point_percent": -1.2}}, "range_across_methods_as_percent_of_their_mean": 27.2, "what_it_adds_to_a_via_of_10_by_10_nm_in_r²SCAN_ohm": 13.3, "specific_resistance_if_the_join_scattered_every_electron_at_random_from_r²SCAN's_leads_fOhm_m2": 0.905}, "adhesion": {"lower Nb | upper W": {"work_of_adhesion_J_m2": {"r²SCAN": 6.06, "PBEsol": 6.23, "RPBE": 5.33}, "work_functions_of_the_parted_faces_in_r²SCAN_eV": {"lower half": 4.66, "upper half": 4.72}}}, "with_copper_for_comparison": {"Nb(110) | Cu(111)": {"specific_resistance_fOhm_m2": {"r²SCAN": 0.722, "PBEsol": 0.687, "LAK": 0.766}, "work_of_adhesion_J_m2": {"r²SCAN": 3.29, "PBEsol": 3.45, "RPBE": 2.6}}, "Cu(111) | W(110)": {"specific_resistance_fOhm_m2": {"r²SCAN": 3.02, "PBEsol": 2.52, "LAK": 4.1, "PBEsol+SOC": 2.96}, "work_of_adhesion_J_m2": {"r²SCAN": 3.84, "PBEsol": 4.06, "RPBE": 3.1}}}, "bonds_and_charges_in_r²SCAN": {"lower Nb | upper W": {"spacing_of_the_two_first_layers_A": 2.27, "their_ranges_of_heights_A": [0.0, 0.0], "pairs_of_the_two_materials": {"Nb-W": {"shortest_A": 2.79, "within_3.48_A": {"per_nm2": 54.0, "mean_A": 3.01}}}, "atoms_at_the_interface": {"lower Nb": {"Nb": {"atoms": 4, "mean_bader_charge_e": 0.27}}, "upper W": {"W": {"atoms": 4, "mean_bader_charge_e": -0.25}}}}, "the leads' deeper relaxed planes": {"lower Nb": {"Nb": {"atoms": 8, "mean_bader_charge_e": -0.01}}, "upper W": {"W": {"atoms": 8, "mean_bader_charge_e": 0.01}}}, "net_bader_charge_e_per_nm2": {"lower Nb": 3.3, "upper W": -3.3}}, "structure": {"about": "The relaxed slab. Its first 8 atoms and its next 8 are perfect crystal, which the lower and the upper lead continue.", "cell_A": [[5.6052, 0.0, 0.0], [-1.8684, 5.2846, 0.0], [0.0, 0.0, 34.0]], "atoms_A": [["Nb", 0.0, 0.0, 8.91], ["Nb", -0.934, 2.642, 8.91], ["Nb", 2.803, 0.0, 8.91], ["Nb", 1.868, 2.642, 8.91], ["Nb", 0.934, 1.321, 6.5], ["Nb", 0.0, 3.963, 6.5], ["Nb", 3.737, 1.321, 6.5], ["Nb", 2.803, 3.963, 6.5], ["W", 3.738, 1.322, 25.003], ["W", 2.803, 3.964, 25.003], ["W", 0.935, 1.322, 25.003], ["W", 0.001, 3.964, 25.003], ["W", 2.803, 0.0, 27.205], ["W", 1.869, 2.643, 27.205], ["W", 0.001, 0.0, 27.205], ["W", -0.933, 2.643, 27.205], ["Nb", 0.935, 1.322, 16.147], ["Nb", 0.0, 3.964, 16.147], ["Nb", 3.737, 1.322, 16.147], ["Nb", 2.803, 3.964, 16.147], ["Nb", 1.869, 2.643, 13.729], ["Nb", 2.803, 0.0, 13.729], ["Nb", -0.934, 2.643, 13.729], ["Nb", 0.0, 0.0, 13.729], ["Nb", 2.803, 3.964, 11.313], ["Nb", 3.737, 1.321, 11.313], ["Nb", 0.0, 3.964, 11.313], ["Nb", 0.934, 1.321, 11.313], ["W", 2.803, 0.001, 18.418], ["W", 1.869, 2.643, 18.418], ["W", 0.0, 0.001, 18.418], ["W", -0.934, 2.643, 18.418], ["W", 0.001, 3.964, 20.599], ["W", 0.935, 1.321, 20.599], ["W", 2.803, 3.964, 20.599], ["W", 3.738, 1.321, 20.599], ["W", -0.934, 2.643, 22.796], ["W", 0.0, 0.001, 22.796], ["W", 1.869, 2.643, 22.796], ["W", 2.803, 0.001, 22.796]]}, "run_times": ["r²SCAN relaxation of a bulk crystal, in our DFT code, 2 runs (1 atoms): 5 to 6 s each on 8 vCPUs (AMD EPYC).", "r²SCAN relaxation of the bulk crystals on their common plane lattice, in our DFT code (1 atoms): 14 s on 16 vCPUs (AMD EPYC 9R45).", "search for the stack's forms with the learned potentials PET-MAD-XS and PET-MAD, 2 runs (40 atoms): 158 to 159 s each on 16 vCPUs (AMD EPYC).", "r²SCAN relaxation of the stack, in our DFT code (40 atoms): 328 s on 16 vCPUs (Intel Xeon).", "r²SCAN single point, in our DFT code, 3 runs (20 to 40 atoms): 346 to 846 s each on 16 vCPUs (Intel Xeon).", "r²SCAN relaxation of one of the parted halves, in our DFT code, 2 runs (20 atoms): 18 to 25 s each on 16 vCPUs (AMD EPYC).", "PBEsol relaxation of a bulk crystal, in our DFT code, 2 runs (1 atoms): 4 to 5 s each on 8 vCPUs (AMD EPYC).", "PBEsol single point, in our DFT code, 3 runs (20 to 40 atoms): 185 to 393 s each on 16 vCPUs (Intel Xeon).", "RPBE relaxation of a bulk crystal, in our DFT code, 2 runs (1 atoms): 5 s each on 8 vCPUs (AMD EPYC).", "RPBE single point, in our DFT code, 3 runs (20 to 40 atoms): 156 to 355 s each on 16 vCPUs (Intel Xeon).", "r²SCAN transmission in our DFT code (76 atoms): 347 s on 32 vCPUs (Intel Xeon).", "PBEsol transmission in our DFT code, 2 runs (76 atoms): 249 to 1,384 s each on 32 vCPUs (AMD EPYC, Intel Xeon).", "LAK transmission in our DFT code (76 atoms): 344 s on 32 vCPUs (AMD EPYC).", "PBEsol+SOC transmission in our DFT code (76 atoms): 128 s on one H100."]}